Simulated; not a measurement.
{"material": "amorphous SiO₂/largely crystalline HfO₂ with an oxide layer of 75% Ga and 25% C", "family": "dipole layers between amorphous silica and largely crystalline hafnia", "design": {"dopant": "C", "codopant": "Ga", "share": 75}, "added_cations_1e14_per_cm2": {"C": 1.81, "Ga": 5.44}, "method": "Learned potentials made this structure. NEP89 quenched the two films, and PET-MAD relaxed them, and then, with every mass set to 25 u, melted the middle of the stack at 5000 K, held it at 3200 K for 4.5 ps, cooled it to 1400 K in 9 ps and then to 100 K, and relaxed it. r²SCAN at 500 eV (PAW, Γ point, dipole correction) then relaxed it for up to 12 steps, towards 0.12 eV/Å. Atoms tagged 0 stayed where the potentials put them, and those tagged 2 moved as one body. The undoped stacks' and crystalline oxides' values were calculated beforehand in the DFT code, with the same PAW files. A threshold shift is the vacuum step of a blank, which is the same stack with a layer of HfO₂, less this stack's. In trials with C alone, no chain of bonds joined the silica to the hafnia in 12 of 16 cells. The shift of such a cell is that of two separate faces with the oxide between them, and not of a bonded gate stack. About half of the carbon was free CO₂.", "check_against_measurements": "This method missed its check: for six elements, differences between mean shifts were 0.32 V off, where 0.25 was allowed and predicting no change gives 0.44. That supports a large change's direction, and not its size. The other quantities are unchecked. No measured shift was compared for C. No measured shift was compared for Ga.", "limits": "There is no silicon channel, gate metal or fixed charge, and the layer was put at the interface by hand. The potentials have no explicit long-range electrostatics. PET-MAD's energies favour large dipoles more than r²SCAN's do, so it probably exaggerates differences between layers. The slab's free faces can set its gap. The melt's height is fixed by an assumed volume for each oxide, which the added thickness mostly repeats.", "note": "This is one small glass. Its step scatters from glass to glass by 0.6 to 1.2 V, depending on the layer, so only the mean of many is a prediction. A state's shares are as the DFT code divides it among the atoms, and another division would give other shares.", "zero_of_the_shifts": "The blank only adds HfO₂ to HfO₂, which should shift nothing, yet its vacuum step lies 0.26 ± 0.05 V from that of the stack with no layer, for an unknown cause. So the zero of these shifts is unsure by about that much, and those from the blank were mostly more negative than the measured ones.", "threshold_shift_of_all_cells_V": {"mean": 0.051, "standard_error": 0.082, "cells": 126, "mean_from_the_stack_with_no_layer": 0.314}, "r2SCAN": {"vacuum_step_hafnia_less_silica_eV": 1.657, "slab_gap_eV": 3.472, "highest_filled_state_shares": {"Si": 0.0, "O": 0.95, "Hf": 0.05, "Ga": 0.0, "C": 0.0}, "lowest_empty_state_shares": {"Si": 0.12, "O": 0.59, "Hf": 0.06, "Ga": 0.11, "C": 0.12}, "threshold_shift_V": -2.053, "largest_force_left_eV_per_angstrom": 0.067, "dopants": {"C": {"effective_coordination_number": 2.94, "oxygen_bond_angstrom": 1.274, "share_of_its_oxygens_on_Si": 0.33, "share_of_its_oxygens_on_Hf": 0.5}, "Ga": {"effective_coordination_number": 4.12, "oxygen_bond_angstrom": 1.874, "share_of_its_oxygens_on_Si": 0.27, "share_of_its_oxygens_on_Hf": 0.77}}, "Si_O_Si_bridges": 42, "oxygens_on_one_Si": 12, "O_O_bonds": 0}, "structure_from_the_learned_potentials": {"cell_angstrom": [10.5, 10.5, 30.0], "elements": "Si O O Si Si Si Si O O Si Si O Si O O O O O O Si O O Si O O O O Si O Si O Si O O O O O O Si O O O Si O Si O Si Si O Si O Si Si O O Si O O O O O O O Si O Si O O O O O O O O O O Hf O O O O O O Hf Hf O Hf Hf Hf Hf O Hf O O Hf Hf Hf O O O O O O Hf Hf O O O O O O O Hf O O Hf O O O O O Hf O Hf O O O O O O O Hf O Hf O Hf Hf O O O Hf O Hf Hf O O Ga O O Ga O C O Ga C O Ga O O Ga O O O Ga O", "tags": "111001111100101010001101100110101000101010111000011100101001101101110101111211211211111112111211211121221121112122111221211122121221121121112211111111111111111111111", "positions_angstrom": [[10.23, 10.064, 13.993], [3.855, 4.214, 10.811], [3.151, 8.472, 11.833], [3.596, 3.694, 6.651], [5.059, 10.08, 8.471], [7.698, 5.891, 13.574], [2.822, 4.076, 12.062], [9.663, 10.434, 12.474], [9.578, 3.369, 15.211], [1.696, 9.129, 12.115], [6.963, 6.134, 8.239], [6.933, 4.547, 8.529], [9.728, 9.586, 11.055], [4.485, 0.013, 5.261], [7.424, 7.655, 17.046], [4.47, 0.942, 7.775], [2.687, 2.481, 12.4], [0.477, 1.61, 7.918], [4.698, 9.013, 7.324], [1.615, 8.083, 7.11], [6.964, 2.17, 17.372], [10.386, 5.893, 9.392], [4.222, 6.594, 6.604], [9.229, 5.768, 14.213], [7.683, 3.267, 10.969], [10.227, 4.294, 7.26], [6.672, 10.283, 8.638], [4.508, 9.279, 11.391], [4.816, 3.157, 15.17], [5.058, 1.201, 6.258], [6.935, 6.876, 14.552], [3.952, 9.093, 5.86], [9.957, 0.029, 9.756], [4.401, 7.62, 5.324], [2.312, 8.982, 5.901], [0.42, 6.954, 7.038], [0.734, 5.624, 15.87], [8.428, 6.353, 7.536], [4.15, 3.103, 9.648], [5.656, 6.439, 7.347], [0.49, 8.539, 11.198], [4.059, 3.789, 8.199], [3.075, 1.186, 11.513], [3.267, 1.786, 10.012], [7.092, 3.193, 9.376], [4.502, 2.638, 5.807], [7.608, 0.792, 7.739], [0.862, 3.185, 7.735], [8.03, 2.126, 8.61], [7.198, 7.671, 11.04], [1.826, 0.184, 11.625], [0.565, 4.667, 10.204], [9.959, 5.845, 7.777], [2.048, 3.235, 6.635], [8.365, 8.762, 10.852], [10.395, 0.1, 8.172], [6.87, 6.982, 9.611], [1.39, 3.783, 9.162], [3.802, 5.15, 6.003], [4.364, 9.556, 9.797], [4.379, 0.306, 12.01], [8.996, 0.065, 7.31], [2.218, 2.98, 15.219], [3.462, 3.996, 14.939], [0.916, 9.347, 7.911], [9.785, 5.009, 15.524], [5.677, 2.584, 9.772], [5.872, 8.441, 11.599], [6.688, 1.162, 6.423], [1.414, 4.808, 11.558], [2.917, 7.122, 7.519], [7.719, 6.518, 12.063], [3.892, 0.162, 20.901], [3.904, 2.72, 20.351], [10.221, 5.808, 19.799], [6.706, 0.456, 24.739], [3.107, 7.648, 19.483], [1.737, 0.87, 17.328], [8.636, 6.232, 23.099], [1.443, 3.83, 19.903], [4.404, 1.3, 17.855], [9.9, 4.192, 22.358], [6.129, 4.036, 20.193], [7.204, 8.661, 15.388], [8.258, 8.298, 19.07], [3.663, 7.918, 21.33], [2.385, 2.233, 18.778], [5.766, 5.967, 20.102], [0.084, 2.546, 21.274], [5.234, 6.032, 23.608], [9.178, 2.509, 19.899], [5.558, 2.469, 21.725], [9.545, 0.76, 17.381], [3.547, 9.624, 23.567], [5.55, 10.097, 20.046], [10.282, 6.116, 21.78], [7.573, 7.81, 22.393], [6.519, 8.415, 20.676], [5.196, 8.665, 14.211], [1.386, 8.696, 19.8], [6.619, 5.034, 24.583], [2.203, 6.318, 17.978], [0.339, 7.733, 22.863], [5.466, 10.075, 23.548], [5.44, 2.962, 18.589], [9.118, 7.824, 20.97], [7.38, 2.899, 22.649], [6.317, 6.198, 21.962], [6.319, 1.567, 19.855], [3.72, 5.62, 20.18], [1.958, 2.695, 22.484], [7.127, 9.927, 18.675], [2.711, 0.767, 22.311], [6.032, 8.103, 23.719], [7.134, 4.393, 13.58], [5.815, 1.544, 15.784], [3.874, 0.38, 15.408], [6.352, 0.488, 21.932], [4.592, 4.319, 22.586], [4.139, 9.264, 18.711], [3.48, 6.764, 24.111], [2.895, 4.289, 21.495], [3.587, 3.744, 17.992], [2.126, 7.119, 16.003], [8.515, 9.49, 23.01], [9.859, 1.024, 22.454], [9.817, 8.302, 17.904], [8.871, 2.619, 24.688], [9.018, 9.33, 14.773], [1.807, 5.858, 22.076], [4.427, 1.51, 23.135], [0.616, 5.04, 18.328], [0.696, 3.156, 17.59], [8.149, 1.148, 23.569], [0.421, 0.834, 14.866], [10.161, 9.51, 21.766], [8.273, 4.275, 23.784], [9.446, 10.127, 19.832], [9.104, 5.174, 17.012], [1.361, 1.185, 20.221], [2.43, 7.891, 22.866], [1.425, 9.822, 22.615], [0.56, 9.747, 18.305], [8.213, 1.174, 18.833], [6.105, 10.085, 16.273], [4.199, 8.096, 16.145], [10.358, 2.03, 16.383], [3.294, 4.7, 13.45], [1.681, 8.786, 16.834], [2.277, 1.177, 15.533], [9.311, 2.957, 12.461], [4.232, 8.159, 14.809], [3.502, 5.399, 15.825], [4.195, 5.423, 17.537], [8.922, 3.292, 11.328], [4.842, 6.881, 18.438], [7.427, 5.849, 17.46], [5.998, 4.712, 17.472], [1.077, 9.136, 13.651], [8.137, 2.958, 13.97], [3.186, 7.649, 14.277], [9.751, 3.668, 10.423], [7.285, 1.511, 14.494], [4.323, 9.924, 17.016], [7.57, 6.34, 19.23]]}, "structure_after_r2SCAN": {"cell_angstrom": [10.5, 10.5, 30.0], "elements": "Si O O Si Si Si Si O O Si Si O Si O O O O O O Si O O Si O O O O Si O Si O Si O O O O O O Si O O O Si O Si O Si Si O Si O Si Si O O Si O O O O O O O Si O Si O O O O O O O O O O Hf O O O O O O Hf Hf O Hf Hf Hf Hf O Hf O O Hf Hf Hf O O O O O O Hf Hf O O O O O O O Hf O O Hf O O O O O Hf O Hf O O O O O O O Hf O Hf O Hf Hf O O O Hf O Hf Hf O O Ga O O Ga O C O Ga C O Ga O O Ga O O O Ga O", "tags": "111001111100101010001101100110101000101010111000011100101001101101110101111211211211111112111211211121221121112122111221211122121221121121112211111111111111111111111", "positions_angstrom": [[10.113, 10.362, 13.978], [3.88, 4.306, 10.793], [3.036, 8.602, 11.801], [3.596, 3.694, 6.651], [5.059, 10.08, 8.471], [7.571, 6.184, 13.55], [2.854, 4.209, 12.067], [9.581, 10.646, 12.415], [9.421, 3.738, 15.275], [1.606, 9.283, 12.177], [6.963, 6.134, 8.239], [6.933, 4.547, 8.529], [9.647, 9.708, 11.074], [4.485, 0.013, 5.261], [7.152, 8.078, 16.947], [4.47, 0.942, 7.775], [2.788, 2.617, 12.45], [0.477, 1.61, 7.918], [4.698, 9.013, 7.324], [1.615, 8.083, 7.11], [6.757, 2.661, 17.315], [10.372, 5.886, 9.386], [4.222, 6.594, 6.604], [9.086, 6.085, 14.195], [7.668, 3.36, 10.965], [10.227, 4.294, 7.26], [6.672, 10.283, 8.638], [4.434, 9.342, 11.393], [4.626, 3.564, 15.241], [5.058, 1.201, 6.258], [6.826, 7.326, 14.345], [3.952, 9.093, 5.86], [9.933, 0.072, 9.733], [4.401, 7.62, 5.324], [2.312, 8.982, 5.901], [0.42, 6.954, 7.038], [0.497, 6.06, 15.902], [8.428, 6.353, 7.536], [4.151, 3.153, 9.672], [5.656, 6.439, 7.347], [0.409, 8.678, 11.254], [4.059, 3.789, 8.199], [3.068, 1.294, 11.563], [3.238, 1.866, 10.044], [7.094, 3.196, 9.386], [4.502, 2.638, 5.807], [7.608, 0.792, 7.739], [0.862, 3.185, 7.735], [8.03, 2.126, 8.61], [7.139, 7.764, 10.995], [1.782, 0.345, 11.708], [0.558, 4.665, 10.204], [9.959, 5.845, 7.777], [2.048, 3.235, 6.635], [8.272, 8.902, 10.855], [10.395, 0.1, 8.172], [6.867, 7.06, 9.554], [1.39, 3.783, 9.162], [3.802, 5.15, 6.003], [4.323, 9.602, 9.784], [4.361, 0.378, 11.988], [8.996, 0.065, 7.31], [2.008, 3.404, 15.156], [3.284, 4.4, 14.955], [0.916, 9.347, 7.911], [9.579, 5.384, 15.56], [5.673, 2.598, 9.772], [5.78, 8.468, 11.556], [6.688, 1.162, 6.423], [1.422, 4.86, 11.527], [2.917, 7.122, 7.519], [7.675, 6.598, 11.971], [3.599, 0.679, 20.878], [3.591, 3.237, 20.344], [9.968, 6.386, 19.771], [6.394, 1.021, 24.707], [2.837, 8.164, 19.451], [1.446, 1.42, 17.247], [8.324, 6.797, 23.067], [1.161, 4.373, 19.896], [4.266, 1.712, 17.812], [9.588, 4.757, 22.326], [5.808, 4.561, 20.132], [7.013, 9.065, 15.298], [7.938, 8.81, 19.063], [3.367, 8.424, 21.302], [2.094, 2.764, 18.826], [5.454, 6.479, 20.095], [-0.225, 3.114, 21.278], [4.922, 6.597, 23.576], [8.926, 3.054, 19.835], [5.254, 3.029, 21.694], [9.292, 1.213, 17.337], [3.234, 10.189, 23.535], [5.26, 10.674, 19.995], [9.967, 6.684, 21.764], [7.26, 8.375, 22.361], [6.213, 8.977, 20.635], [4.997, 9.018, 14.178], [1.12, 9.21, 19.704], [6.306, 5.599, 24.55], [1.949, 6.834, 17.926], [0.026, 8.298, 22.831], [5.154, 10.64, 23.516], [5.205, 3.451, 18.517], [8.811, 8.374, 20.946], [7.068, 3.464, 22.617], [6.024, 6.753, 21.932], [6.09, 2.116, 19.823], [3.412, 6.139, 20.128], [1.646, 3.26, 22.452], [6.85, 10.448, 18.621], [2.398, 1.332, 22.279], [5.72, 8.668, 23.687], [6.974, 4.704, 13.677], [5.641, 1.942, 15.77], [3.68, 0.795, 15.367], [6.039, 1.053, 21.899], [4.28, 4.884, 22.553], [3.871, 9.756, 18.674], [3.167, 7.329, 24.079], [2.582, 4.853, 21.493], [3.331, 4.202, 17.962], [1.851, 7.588, 15.952], [8.202, 10.055, 22.978], [9.546, 1.589, 22.422], [9.49, 8.778, 17.876], [8.559, 3.184, 24.656], [8.866, 9.685, 14.74], [1.495, 6.423, 22.044], [4.114, 2.075, 23.103], [0.349, 5.57, 18.33], [0.459, 3.677, 17.632], [7.836, 1.713, 23.537], [0.286, 1.16, 14.773], [9.847, 10.075, 21.757], [7.96, 4.84, 23.752], [9.171, 10.645, 19.789], [8.836, 5.606, 17.004], [1.078, 1.737, 20.252], [2.117, 8.456, 22.834], [1.113, 10.387, 22.583], [0.251, 10.196, 18.214], [7.977, 1.681, 18.806], [5.921, 10.477, 16.21], [3.925, 8.552, 16.111], [10.278, 2.438, 16.453], [3.265, 4.969, 13.395], [1.357, 9.265, 16.724], [2.091, 1.593, 15.457], [9.222, 3.26, 12.553], [4.023, 8.535, 14.785], [3.248, 5.821, 15.788], [3.916, 5.902, 17.524], [8.892, 3.424, 11.376], [4.574, 7.372, 18.396], [7.166, 6.306, 17.462], [5.732, 5.19, 17.415], [0.922, 9.34, 13.688], [8.007, 3.287, 14.06], [3.017, 7.968, 14.238], [9.764, 3.646, 10.448], [7.093, 1.837, 14.444], [4.16, 10.357, 16.98], [7.266, 6.851, 19.212]]}, "run_times": ["melt and quench of 2 cells with the learned potential PET-MAD, 64 runs (165 atoms): 2,053 to 5,381 s each on 4 vCPUs (AMD EPYC, Intel Xeon).", "r²SCAN relaxation, 126 runs (165 atoms): 139 to 1,157 s each on 16 vCPUs (AMD EPYC, Intel Xeon).", "HSE06 single point, 4 runs (165 atoms): 400 to 751 s each on 16 vCPUs (AMD EPYC, Intel Xeon)."]}